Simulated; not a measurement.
{"formula": "Sr2CaWO6", "space_group": "P2_1/c", "property": "phonon spectrum", "method": {"name": "harmonic phonons by finite displacements in r²SCAN", "program": "The DFT code for the forces and phonopy 4.13 for the interpolation, with our own scripts for the force constants and sums", "known_error": "In our tests of r²SCAN on insulators without moments, the highest optical frequency at Γ, without any longitudinal shift, was typically 1.3% from the measured one (91 crystals) and the entropy at 298 K 1.2% (62), with nine in ten within about 6 and 4%, but one soft polar mode was 30% too low."}, "notes": ["The force constants are from frozen waves at 8 distinct wavevectors, on a superlattice that is at least 11 Å across.", "The LO–TO splitting is from Born charges and ε∞ found by perturbation theory with r²SCAN.", "The sums over the modes are given whether or not the crystal survives to each temperature, and leave out anharmonicity and thermal expansion.", "An instability between the calculated wavevectors could be missed, as could a weak one to a uniform strain.", "The Debye temperature is that of a Debye spectrum with the same mean frequency, and can lie far from the usual one, which rests on the sound waves.", "The dispersion's lines are in the reciprocal axes of the conventional cell, and run from Γ up to the wave that doubles the primitive cell. A point with * is interpolated, which is least sure for the lowest branches, and can make a real mode imaginary. At ζ = 0 the longitudinal modes have their shift for that direction.", "Wavevectors q are in the reciprocal axes of the conventional cell.", "The values leave out spin–orbit coupling.", "The remaining notes are on the crystal's structure and ground state.", "In a wide-gap oxide of Ti, V, Nb, Ta, Mo or W, the gap in r²SCAN is typically 0 to 15% below the measured edge of absorption, by our tests."], "structure": {"cell": {"a": 5.759, "b": 5.876, "c": 10.026, "beta": 125.22}, "sites": [["Sr", "4e", 0.2391, 0.0426, 0.7485], ["Ca", "2a", 0, 0, 0], ["W", "2d", 0.5, 0, 0.5], ["O", "4e", 0.1918, 0.1874, 0.4602], ["O", "4e", 0.2691, 0.7325, 0.4524], ["O", "4e", 0.3557, 0.0271, 0.2733]], "relaxed_in": "r²SCAN", "starting_structure": "a measured one from the Crystallography Open Database"}, "values": {"has_imaginary_modes": false, "highest_frequency_cm-1": 817, "optical_frequencies_at_gamma_cm-1": [80, 92, 99, 106, 110, 110, 112, 121, 125, 132, 132, 139, 146, 150, 152, 155, 173, 178, 206, 211, 218, 231, 238, 240, 248, 252, 253, 261, 262, 267, 273, 301, 311, 325, 329, 337, 378, 383, 396, 415, 437, 441, 443, 445, 466, 551, 556, 568, 572, 576, 581, 591, 594, 600, 695, 812, 817], "frequencies_at_zone_boundary_cm-1": {"q = (0, 0, 1/2)": [60, 60, 64, 64, 93, 93, 106, 106, 111, 111, 122, 122, 134, 134, 144, 144, 159, 159, 169, 169, 184, 184, 223, 223, 231, 231, 244, 244, 254, 254, 268, 268, 291, 291, 312, 312, 329, 329, 354, 354, 418, 418, 435, 435, 438, 438, 455, 455, 556, 556, 575, 575, 584, 584, 594, 594, 717, 717, 815, 815], "q = (1/2, 1/2, 1/2)": [64, 64, 78, 78, 89, 89, 102, 102, 104, 104, 116, 116, 127, 127, 134, 134, 134, 134, 180, 180, 205, 205, 214, 214, 224, 224, 248, 248, 256, 256, 265, 265, 285, 285, 317, 317, 365, 365, 380, 380, 395, 395, 423, 423, 446, 446, 467, 467, 560, 560, 569, 569, 594, 594, 598, 598, 693, 693, 812, 812], "q = (1/2, 0, 0)": [68, 75, 79, 80, 83, 88, 92, 97, 98, 100, 108, 129, 136, 142, 148, 150, 155, 156, 162, 166, 172, 196, 224, 227, 229, 238, 252, 258, 260, 275, 278, 284, 285, 297, 300, 303, 328, 341, 345, 348, 405, 409, 427, 433, 438, 439, 474, 474, 546, 554, 563, 569, 589, 592, 605, 605, 719, 723, 815, 815], "q = (0, 1/2, 1/2)": [73, 73, 73, 73, 83, 83, 97, 97, 102, 102, 117, 117, 145, 145, 154, 154, 161, 161, 162, 162, 192, 192, 226, 226, 238, 238, 266, 266, 266, 266, 273, 273, 295, 295, 301, 301, 332, 332, 350, 350, 416, 416, 422, 422, 432, 432, 468, 468, 554, 554, 565, 565, 594, 594, 603, 603, 723, 723, 814, 814], "q = (1/2, 0, 1/2)": [74, 74, 80, 80, 88, 88, 99, 99, 102, 102, 119, 119, 134, 134, 145, 145, 156, 156, 159, 159, 185, 185, 226, 226, 234, 234, 258, 258, 259, 259, 268, 268, 288, 288, 312, 312, 340, 340, 361, 361, 403, 403, 420, 420, 459, 459, 462, 462, 552, 552, 577, 577, 592, 592, 596, 596, 713, 713, 814, 814], "q = (0, 1/2, 0)": [76, 76, 82, 82, 84, 84, 99, 99, 100, 100, 119, 119, 126, 126, 153, 153, 156, 156, 171, 171, 193, 193, 226, 226, 241, 241, 250, 250, 263, 263, 276, 276, 297, 297, 308, 308, 342, 342, 355, 355, 403, 403, 428, 428, 444, 444, 459, 459, 563, 563, 570, 570, 587, 587, 602, 602, 714, 714, 814, 814], "q = (1/2, 1/2, 0)": [77, 77, 80, 80, 87, 87, 93, 93, 99, 99, 108, 108, 133, 133, 134, 134, 152, 152, 175, 175, 194, 194, 219, 219, 234, 234, 250, 250, 263, 263, 272, 272, 305, 305, 314, 314, 350, 350, 383, 383, 390, 390, 415, 415, 455, 455, 461, 461, 562, 562, 574, 574, 585, 585, 604, 604, 700, 700, 812, 812]}, "dispersion_cm-1": {"(ζ, 0, 0)": {"ζ = 0": [0, 0, 0, 80, 92, 99, 106, 110, 111, 112, 121, 125, 132, 134, 139, 150, 152, 155, 160, 173, 178, 206, 211, 218, 233, 240, 247, 252, 253, 254, 262, 262, 273, 290, 301, 311, 325, 330, 378, 383, 396, 415, 437, 441, 443, 443, 445, 466, 555, 556, 568, 572, 581, 591, 594, 600, 695, 728, 812, 817], "ζ = 1/4*": [54, 58, 81, 86, 89, 96, 99, 101, 108, 111, 118, 125, 125, 132, 138, 147, 150, 153, 161, 169, 175, 199, 224, 230, 231, 233, 248, 253, 256, 261, 267, 273, 285, 293, 308, 312, 319, 339, 360, 364, 404, 407, 425, 435, 439, 457, 462, 464, 549, 558, 565, 579, 586, 589, 592, 599, 710, 725, 811, 817], "ζ = 1/2": [68, 75, 79, 80, 83, 88, 92, 97, 98, 100, 108, 129, 136, 142, 148, 150, 155, 156, 162, 166, 172, 196, 224, 227, 229, 238, 252, 258, 260, 275, 278, 284, 285, 297, 300, 303, 328, 341, 345, 348, 405, 409, 427, 433, 438, 439, 474, 474, 546, 554, 563, 569, 589, 592, 605, 605, 719, 723, 815, 815]}, "(0, ζ, 0)": {"ζ = 0": [0, 0, 0, 80, 92, 100, 106, 110, 110, 112, 121, 125, 132, 133, 139, 146, 152, 155, 163, 173, 178, 206, 216, 229, 231, 238, 243, 248, 252, 253, 261, 262, 267, 277, 307, 325, 329, 337, 378, 382, 396, 415, 419, 437, 441, 444, 445, 466, 551, 568, 571, 576, 581, 591, 594, 600, 695, 723, 812, 817], "ζ = 1/4*": [45, 49, 70, 83, 85, 98, 103, 103, 108, 114, 116, 123, 123, 129, 141, 150, 153, 157, 164, 176, 180, 199, 226, 229, 234, 237, 248, 250, 257, 262, 266, 269, 287, 288, 302, 319, 331, 340, 372, 378, 381, 419, 421, 434, 441, 442, 453, 464, 560, 564, 568, 574, 578, 595, 598, 601, 701, 721, 811, 817], "ζ = 1/2": [76, 76, 82, 82, 84, 84, 99, 99, 100, 100, 119, 119, 126, 126, 153, 153, 156, 156, 171, 171, 193, 193, 226, 226, 241, 241, 250, 250, 263, 263, 276, 276, 297, 297, 308, 308, 342, 342, 355, 355, 403, 403, 428, 428, 444, 444, 459, 459, 563, 563, 570, 570, 587, 587, 602, 602, 714, 714, 814, 814]}, "(0, 0, ζ)": {"ζ = 0": [0, 0, 0, 80, 92, 99, 106, 110, 112, 117, 121, 125, 132, 139, 144, 150, 152, 152, 155, 173, 178, 206, 211, 218, 233, 238, 240, 252, 253, 261, 262, 264, 273, 287, 301, 311, 325, 337, 377, 383, 396, 415, 427, 437, 441, 443, 445, 466, 554, 556, 572, 574, 581, 591, 594, 600, 695, 730, 812, 817], "ζ = 1/4*": [32, 34, 61, 77, 86, 96, 103, 104, 106, 122, 125, 126, 130, 141, 144, 145, 155, 156, 161, 176, 176, 198, 216, 220, 233, 238, 244, 244, 248, 260, 266, 268, 279, 292, 305, 315, 319, 335, 362, 372, 407, 419, 429, 436, 441, 442, 446, 463, 555, 556, 573, 575, 581, 589, 594, 597, 702, 727, 813, 816], "ζ = 1/2": [60, 60, 64, 64, 93, 93, 106, 106, 111, 111, 122, 122, 134, 134, 144, 144, 159, 159, 169, 169, 184, 184, 223, 223, 231, 231, 244, 244, 254, 254, 268, 268, 291, 291, 312, 312, 329, 329, 354, 354, 418, 418, 435, 435, 438, 438, 455, 455, 556, 556, 575, 575, 584, 584, 594, 594, 717, 717, 815, 815]}}, "density_of_states": {"bin_width_cm-1": 50, "percent_of_modes": [1, 12, 14, 9, 9, 11, 7, 5, 8, 4, 0, 11, 2, 0, 3, 0, 3]}, "mean_frequency_cm-1": 316, "mean_frequency_by_element_cm-1": {"Sr": 129, "Ca": 261, "W": 189, "O": 408}, "debye_temperature_of_the_mean_frequency_K": 605, "widest_gap_cm-1": 86, "branch_groups": [{"branches": 48, "range_cm-1": [0, 474], "kinetic_energy_percent": {"O": 51, "Sr": 25, "Ca": 12, "W": 12}}, {"branches": 8, "range_cm-1": [546, 607], "kinetic_energy_percent": {"O": 97}}, {"branches": 2, "range_cm-1": [693, 730], "kinetic_energy_percent": {"O": 94}}, {"branches": 2, "range_cm-1": [810, 817], "kinetic_energy_percent": {"O": 99}}], "zero_point_energy_meV_per_atom": 58.7, "vibrational_free_energy_meV_per_atom": {"50 K": 58, "100 K": 56, "200 K": 45, "298 K": 25, "600 K": -73, "1000 K": -259}, "vibrational_entropy_J_per_K_mol_atoms": {"50 K": 1.8, "100 K": 6.5, "200 K": 15.6, "298 K": 22.9, "600 K": 38.3, "1000 K": 50.5}, "isochoric_heat_capacity_J_per_K_mol_atoms": {"50 K": 4.1, "100 K": 9.7, "200 K": 16.6, "298 K": 20.0, "600 K": 23.4, "1000 K": 24.4}, "isochoric_specific_heat_at_298_K_J_per_g_K": 0.404, "mean_on_site_force_constant_N_per_m": {"Sr": 107, "Ca": 175, "W": 597, "O": 192}, "rms_displacement_along_one_axis_at_298_K_Å": {"Sr": 0.09, "Ca": 0.072, "W": 0.059, "O": 0.094}, "rms_displacement_along_one_axis_at_0_K_Å": {"Sr": 0.042, "Ca": 0.043, "W": 0.027, "O": 0.06}, "rms_displacement_by_axis_at_298_K_Å": {"Sr": {"a": 0.089, "b": 0.09, "c": 0.09}, "Ca": {"a": 0.073, "b": 0.071, "c": 0.07}, "W": {"a": 0.059, "b": 0.059, "c": 0.059}, "O": {"a": 0.092, "b": 0.094, "c": 0.094}}}, "measured": ["The measured highest Raman-active phonon that isn't an LO mode is 818 cm⁻¹, by Raman scattering, on a powder (Andrews et al., Dalton Transactions, 2015).", "A measured frequency includes anharmonicity, which a harmonic one leaves out, and a mode that the measurement doesn't see can lie higher.", "Measured: highest zone-centre phonon 818 cm⁻¹ (powder, Raman)."], "ground_state": {"method": "r²SCAN", "program": "dft", "energy_above_hull_meV_per_atom": 0, "magnetic_order": "none"}, "notes_on_the_results": {"notes": ["The optical frequencies at Γ are without the shift of the longitudinal modes, which takes none above the highest.", "The zone's boundary is listed only where a wave doubles the cell. The softest mode there has 37% of its kinetic energy on Sr, 37% on W and 19% on O, and moves the atoms mostly along a."]}, "run_times": {"this_property": ["r²SCAN single point, 37 runs (20 atoms, 32 k-points): 17 to 26 s each on 4 vCPUs (AMD EPYC), summing to 12 min.", "r²SCAN single point, 108 runs (40 atoms, 16 k-points): 12 to 19 s each on 16 vCPUs (AMD EPYC), summing to 27 min.", "r²SCAN DFPT permittivity and Born charges with their ground state (20 atoms, 36 k-points, further k-points of its own for the field's response): 23 s on 16 vCPUs (AMD EPYC).", "phonopy, phonon spectrum and thermal properties from given force constants (20 atoms): 15 s on 4 vCPUs (Intel Xeon).", "phonopy, phonon density of states from given force constants (20 atoms): 5 s on 4 vCPUs (Intel Xeon).", "phonopy, phonon dispersion from given force constants (20 atoms): 2 s on 4 vCPUs (Intel Xeon).", "Together these used 8.2 vCPU-hours."]}}